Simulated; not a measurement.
{"series": "A molecule breaks one of a surface atom's bonds (the etchant: HF; the proton's relay: HF; the atom's end groups: (NH₂); the atom's bonds to the solid: 3; the kind of bond: one to the solid)", "what_changes": "the surface and its site, and where an atom has unlike bonds the one that breaks", "about": "These values are gathered from the members' own records, and the series may have further members that aren't given here. A pair of members is compared in the methods that have both. The methods disagree on it if two put it in opposite orders, each by more than any stated margin, and it's otherwise too close to tell if one is within that margin. Signs are counted likewise. A percentage is null where the mean size is within the margin. Agreement between methods doesn't show that they're right.", "quantities": [{"quantity": "the barrier from the lowest earlier minimum on the surface to the saddle, in eV", "methods_and_checks": [{"for": ["amorphous Si₃N₄ with 4.3 NH₂ and 4.3 NH per nm²; site 1; (*N)₃Si(NH₂); bond to *N (a back bond)"], "about": "Plane-wave PAW DFT on slabs in the DFT code, with no zero-point terms. A learned potential proposed the structures, r²SCAN+rVV10 converged them, and any other method is a single point on those. Where 17 saddles from the same search were set against experiments, mostly for small molecules on silicon and metals, r²SCAN+rVV10's energy from the gas was off by 0.38 eV on average (70% of their mean size), and too low in 16. Against seven measured activation energies of eliminations from silanes, halodisilanes and germanes in the gas, r²SCAN+rVV10 with zero-point terms was off by 0.18 eV on average (8%), and missed our mark on the changes between like reactions (0.28 eV off, or about 100% of their mean size). On those molecules ωB97M-V (7%) and CCSD(T) (5%) met our marks. The highest step of one atom's removal didn't predict the measured activation energies of eight whole etches of Si and SiO₂, and missed our mark. Three of those, all by halogens or their atoms, had a stage for which no path to a stable product was found, and the other five were off by 0.8 eV on average (about 80%). RPBE has no dispersion term, so can put a state that dispersion binds, as it does a large adsorbed molecule, far too high. The methods' agreement is therefore also counted without it."}, {"for": ["β-Si₃N₄(0001) with 6.0 NH₂ and 6.0 NH per nm²; site 1; (*N)₂(*NH)Si(NH₂); bond to *N (a back bond)", "β-Si₃N₄(0001) with 6.0 NH₂ and 6.0 NH per nm²; site 1; (*N)₂(*NH)Si(NH₂); bond to *NH (a back bond)"], "about": "Plane-wave PAW DFT on slabs in the DFT code, with no zero-point terms. A learned potential proposed the structures, r²SCAN+rVV10 converged them, and any other method is a single point on those. Where 17 saddles from the same search were set against experiments, mostly for small molecules on silicon and metals, r²SCAN+rVV10's energy from the gas was off by 0.38 eV on average (70% of their mean size), and too low in 16. Against seven measured activation energies of eliminations from silanes, halodisilanes and germanes in the gas, r²SCAN+rVV10 with zero-point terms was off by 0.18 eV on average (8%), and missed our mark on the changes between like reactions (0.28 eV off, or about 100% of their mean size). On those molecules ωB97M-V (7%) and CCSD(T) (5%) met our marks. The highest step of one atom's removal didn't predict the measured activation energies of eight whole etches of Si and SiO₂, and missed our mark. Three of those, all by halogens or their atoms, had a stage for which no path to a stable product was found, and the other five were off by 0.8 eV on average (about 80%). RPBE has no dispersion term, so can put a state that dispersion binds, as it does a large adsorbed molecule, far too high. The methods' agreement is therefore also counted without it. A value “on a cluster” is a hybrid's on the slab, corrected to the named method on a cluster that is cut from it, and so isn't independent of that hybrid's."}], "members": [{"member": "amorphous Si₃N₄ with 4.3 NH₂ and 4.3 NH per nm²; site 1; (*N)₃Si(NH₂); bond to *N (a back bond)", "note": "Its own record lists a doubt. Its saddle is very loose, or another motion's. In its adsorbed complex a proton is shared or has passed to a base.", "r²SCAN+rVV10": 0.87, "HSE06-D3(BJ)": 0.91, "rev-vdW-DF2": 0.84, "RPBE": 0.96, "ωB97M-V": 0.85}, {"member": "β-Si₃N₄(0001) with 6.0 NH₂ and 6.0 NH per nm²; site 1; (*N)₂(*NH)Si(NH₂); bond to *N (a back bond)", "note": "Its own record lists a doubt. Its path starts with one bond already parted, for which no saddle was located. In its adsorbed complex a proton is shared or has passed to a base.", "r²SCAN+rVV10": 1.85, "CCSD(T) on a cluster": 1.83, "HSE06-D3(BJ)": 1.95, "rev-vdW-DF2": 1.95, "RPBE": 2.15, "ωB97M-V": 1.79}, {"member": "β-Si₃N₄(0001) with 6.0 NH₂ and 6.0 NH per nm²; site 1; (*N)₂(*NH)Si(NH₂); bond to *NH (a back bond)", "note": "Only a part of the step has a saddle. The bond may stay as a dative one, so this is an addition across it. In its adsorbed complex a proton is shared or has passed to a base."}], "agreement": {"margin": 0.03, "all methods but RPBE and CCSD(T) on a cluster": {"on_each_member's_sign": {"agree": 2, "disagree": 0}, "on_each_pair's_order": {"agree": 1, "disagree": 0}}, "all methods": {"on_each_member's_sign": {"agree": 2, "disagree": 0}, "on_each_pair's_order": {"agree": 1, "disagree": 0}}, "HSE06-D3(BJ) against r²SCAN+rVV10": {"on_each_member's_sign": {"agree": 2, "disagree": 0}, "on_each_pair's_order": {"agree": 1, "disagree": 0}, "mean_difference": 0.07, "mean_absolute_difference_as_percent_of_the_mean_size": 5.1, "mean_absolute_difference_in_changes_between_members_as_percent_of_their_mean_size": 6.1}, "rev-vdW-DF2 against r²SCAN+rVV10": {"on_each_member's_sign": {"agree": 2, "disagree": 0}, "on_each_pair's_order": {"agree": 1, "disagree": 0}, "mean_difference": 0.035, "mean_absolute_difference_as_percent_of_the_mean_size": 4.8, "mean_absolute_difference_in_changes_between_members_as_percent_of_their_mean_size": 13.3}, "ωB97M-V against r²SCAN+rVV10": {"on_each_member's_sign": {"agree": 2, "disagree": 0}, "on_each_pair's_order": {"agree": 1, "disagree": 0}, "mean_difference": -0.04, "mean_absolute_difference_as_percent_of_the_mean_size": 2.9, "mean_absolute_difference_in_changes_between_members_as_percent_of_their_mean_size": 4.1}, "RPBE against r²SCAN+rVV10": {"on_each_member's_sign": {"agree": 2, "disagree": 0}, "on_each_pair's_order": {"agree": 1, "disagree": 0}, "mean_difference": 0.195, "mean_absolute_difference_as_percent_of_the_mean_size": 14.3, "mean_absolute_difference_in_changes_between_members_as_percent_of_their_mean_size": 21.4}}}, {"quantity": "the largest rise on the whole way from the reactants to the products, any desorption included, in eV", "methods_and_checks": [{"for": ["amorphous Si₃N₄ with 4.3 NH₂ and 4.3 NH per nm²; site 1; (*N)₃Si(NH₂); bond to *N (a back bond)"], "about": "Plane-wave PAW DFT on slabs in the DFT code, with no zero-point terms. A learned potential proposed the structures, r²SCAN+rVV10 converged them, and any other method is a single point on those. Where 17 saddles from the same search were set against experiments, mostly for small molecules on silicon and metals, r²SCAN+rVV10's energy from the gas was off by 0.38 eV on average (70% of their mean size), and too low in 16. Against seven measured activation energies of eliminations from silanes, halodisilanes and germanes in the gas, r²SCAN+rVV10 with zero-point terms was off by 0.18 eV on average (8%), and missed our mark on the changes between like reactions (0.28 eV off, or about 100% of their mean size). On those molecules ωB97M-V (7%) and CCSD(T) (5%) met our marks. The highest step of one atom's removal didn't predict the measured activation energies of eight whole etches of Si and SiO₂, and missed our mark. Three of those, all by halogens or their atoms, had a stage for which no path to a stable product was found, and the other five were off by 0.8 eV on average (about 80%). RPBE has no dispersion term, so can put a state that dispersion binds, as it does a large adsorbed molecule, far too high. The methods' agreement is therefore also counted without it."}, {"for": ["β-Si₃N₄(0001) with 6.0 NH₂ and 6.0 NH per nm²; site 1; (*N)₂(*NH)Si(NH₂); bond to *N (a back bond)", "β-Si₃N₄(0001) with 6.0 NH₂ and 6.0 NH per nm²; site 1; (*N)₂(*NH)Si(NH₂); bond to *NH (a back bond)"], "about": "Plane-wave PAW DFT on slabs in the DFT code, with no zero-point terms. A learned potential proposed the structures, r²SCAN+rVV10 converged them, and any other method is a single point on those. Where 17 saddles from the same search were set against experiments, mostly for small molecules on silicon and metals, r²SCAN+rVV10's energy from the gas was off by 0.38 eV on average (70% of their mean size), and too low in 16. Against seven measured activation energies of eliminations from silanes, halodisilanes and germanes in the gas, r²SCAN+rVV10 with zero-point terms was off by 0.18 eV on average (8%), and missed our mark on the changes between like reactions (0.28 eV off, or about 100% of their mean size). On those molecules ωB97M-V (7%) and CCSD(T) (5%) met our marks. The highest step of one atom's removal didn't predict the measured activation energies of eight whole etches of Si and SiO₂, and missed our mark. Three of those, all by halogens or their atoms, had a stage for which no path to a stable product was found, and the other five were off by 0.8 eV on average (about 80%). RPBE has no dispersion term, so can put a state that dispersion binds, as it does a large adsorbed molecule, far too high. The methods' agreement is therefore also counted without it. A value “on a cluster” is a hybrid's on the slab, corrected to the named method on a cluster that is cut from it, and so isn't independent of that hybrid's."}], "members": [{"member": "amorphous Si₃N₄ with 4.3 NH₂ and 4.3 NH per nm²; site 1; (*N)₃Si(NH₂); bond to *N (a back bond)", "note": "Its own record lists a doubt. Its saddle is very loose, or another motion's. In its adsorbed complex a proton is shared or has passed to a base.", "r²SCAN+rVV10": 0.87, "HSE06-D3(BJ)": 0.91, "rev-vdW-DF2": 0.84, "RPBE": 0.96, "ωB97M-V": 0.85}, {"member": "β-Si₃N₄(0001) with 6.0 NH₂ and 6.0 NH per nm²; site 1; (*N)₂(*NH)Si(NH₂); bond to *N (a back bond)", "note": "Its own record lists a doubt. Its path starts with one bond already parted, for which no saddle was located. In its adsorbed complex a proton is shared or has passed to a base. It includes the relay's own desorption. In r²SCAN+rVV10 its surface after the step lies 0.96 eV above the lowest product found, so a better way to the gas may need up to that much less.", "r²SCAN+rVV10": 2.18, "CCSD(T) on a cluster": 1.98, "HSE06-D3(BJ)": 2.16, "rev-vdW-DF2": 2.25, "RPBE": 2.26, "ωB97M-V": 2.04}, {"member": "β-Si₃N₄(0001) with 6.0 NH₂ and 6.0 NH per nm²; site 1; (*N)₂(*NH)Si(NH₂); bond to *NH (a back bond)", "note": "Its value was withheld. The bond may stay as a dative one, so this is an addition across it. In its adsorbed complex a proton is shared or has passed to a base."}], "agreement": {"margin": 0.03, "all methods but RPBE and CCSD(T) on a cluster": {"on_each_member's_sign": {"agree": 2, "disagree": 0}, "on_each_pair's_order": {"agree": 1, "disagree": 0}}, "all methods": {"on_each_member's_sign": {"agree": 2, "disagree": 0}, "on_each_pair's_order": {"agree": 1, "disagree": 0}}, "HSE06-D3(BJ) against r²SCAN+rVV10": {"on_each_member's_sign": {"agree": 2, "disagree": 0}, "on_each_pair's_order": {"agree": 1, "disagree": 0}, "mean_difference": 0.01, "mean_absolute_difference_as_percent_of_the_mean_size": 2.0, "mean_absolute_difference_in_changes_between_members_as_percent_of_their_mean_size": 4.6}, "rev-vdW-DF2 against r²SCAN+rVV10": {"on_each_member's_sign": {"agree": 2, "disagree": 0}, "on_each_pair's_order": {"agree": 1, "disagree": 0}, "mean_difference": 0.02, "mean_absolute_difference_as_percent_of_the_mean_size": 3.3, "mean_absolute_difference_in_changes_between_members_as_percent_of_their_mean_size": 7.6}, "ωB97M-V against r²SCAN+rVV10": {"on_each_member's_sign": {"agree": 2, "disagree": 0}, "on_each_pair's_order": {"agree": 1, "disagree": 0}, "mean_difference": -0.08, "mean_absolute_difference_as_percent_of_the_mean_size": 5.2, "mean_absolute_difference_in_changes_between_members_as_percent_of_their_mean_size": 9.2}, "RPBE against r²SCAN+rVV10": {"on_each_member's_sign": {"agree": 2, "disagree": 0}, "on_each_pair's_order": {"agree": 1, "disagree": 0}, "mean_difference": 0.085, "mean_absolute_difference_as_percent_of_the_mean_size": 5.6, "mean_absolute_difference_in_changes_between_members_as_percent_of_their_mean_size": 0.8}}}, {"quantity": "the saddle's energy from the gas, in eV", "methods_and_checks": [{"for": ["amorphous Si₃N₄ with 4.3 NH₂ and 4.3 NH per nm²; site 1; (*N)₃Si(NH₂); bond to *N (a back bond)"], "about": "Plane-wave PAW DFT on slabs in the DFT code, with no zero-point terms. A learned potential proposed the structures, r²SCAN+rVV10 converged them, and any other method is a single point on those. Where 17 saddles from the same search were set against experiments, mostly for small molecules on silicon and metals, r²SCAN+rVV10's energy from the gas was off by 0.38 eV on average (70% of their mean size), and too low in 16. Against seven measured activation energies of eliminations from silanes, halodisilanes and germanes in the gas, r²SCAN+rVV10 with zero-point terms was off by 0.18 eV on average (8%), and missed our mark on the changes between like reactions (0.28 eV off, or about 100% of their mean size). On those molecules ωB97M-V (7%) and CCSD(T) (5%) met our marks. The highest step of one atom's removal didn't predict the measured activation energies of eight whole etches of Si and SiO₂, and missed our mark. Three of those, all by halogens or their atoms, had a stage for which no path to a stable product was found, and the other five were off by 0.8 eV on average (about 80%). RPBE has no dispersion term, so can put a state that dispersion binds, as it does a large adsorbed molecule, far too high. The methods' agreement is therefore also counted without it."}, {"for": ["β-Si₃N₄(0001) with 6.0 NH₂ and 6.0 NH per nm²; site 1; (*N)₂(*NH)Si(NH₂); bond to *N (a back bond)", "β-Si₃N₄(0001) with 6.0 NH₂ and 6.0 NH per nm²; site 1; (*N)₂(*NH)Si(NH₂); bond to *NH (a back bond)"], "about": "Plane-wave PAW DFT on slabs in the DFT code, with no zero-point terms. A learned potential proposed the structures, r²SCAN+rVV10 converged them, and any other method is a single point on those. Where 17 saddles from the same search were set against experiments, mostly for small molecules on silicon and metals, r²SCAN+rVV10's energy from the gas was off by 0.38 eV on average (70% of their mean size), and too low in 16. Against seven measured activation energies of eliminations from silanes, halodisilanes and germanes in the gas, r²SCAN+rVV10 with zero-point terms was off by 0.18 eV on average (8%), and missed our mark on the changes between like reactions (0.28 eV off, or about 100% of their mean size). On those molecules ωB97M-V (7%) and CCSD(T) (5%) met our marks. The highest step of one atom's removal didn't predict the measured activation energies of eight whole etches of Si and SiO₂, and missed our mark. Three of those, all by halogens or their atoms, had a stage for which no path to a stable product was found, and the other five were off by 0.8 eV on average (about 80%). RPBE has no dispersion term, so can put a state that dispersion binds, as it does a large adsorbed molecule, far too high. The methods' agreement is therefore also counted without it. A value “on a cluster” is a hybrid's on the slab, corrected to the named method on a cluster that is cut from it, and so isn't independent of that hybrid's."}], "members": [{"member": "amorphous Si₃N₄ with 4.3 NH₂ and 4.3 NH per nm²; site 1; (*N)₃Si(NH₂); bond to *N (a back bond)", "note": "Its own record lists a doubt. Its saddle is very loose, or another motion's. In its adsorbed complex a proton is shared or has passed to a base.", "r²SCAN+rVV10": -1.03, "HSE06-D3(BJ)": -0.84, "rev-vdW-DF2": -0.96, "RPBE": -0.18, "ωB97M-V": -0.78}, {"member": "β-Si₃N₄(0001) with 6.0 NH₂ and 6.0 NH per nm²; site 1; (*N)₂(*NH)Si(NH₂); bond to *N (a back bond)", "note": "Its own record lists a doubt. Its path starts with one bond already parted, for which no saddle was located. In its adsorbed complex a proton is shared or has passed to a base.", "r²SCAN+rVV10": 0.21, "CCSD(T) on a cluster": 0.54, "HSE06-D3(BJ)": 0.51, "rev-vdW-DF2": 0.46, "RPBE": 1.29, "ωB97M-V": 0.39}, {"member": "β-Si₃N₄(0001) with 6.0 NH₂ and 6.0 NH per nm²; site 1; (*N)₂(*NH)Si(NH₂); bond to *NH (a back bond)", "note": "Only a part of the step has a saddle. The bond may stay as a dative one, so this is an addition across it. In its adsorbed complex a proton is shared or has passed to a base."}], "agreement": {"margin": 0.03, "all methods but RPBE and CCSD(T) on a cluster": {"on_each_member's_sign": {"agree": 2, "disagree": 0}, "on_each_pair's_order": {"agree": 1, "disagree": 0}}, "all methods": {"on_each_member's_sign": {"agree": 2, "disagree": 0}, "on_each_pair's_order": {"agree": 1, "disagree": 0}}, "HSE06-D3(BJ) against r²SCAN+rVV10": {"on_each_member's_sign": {"agree": 2, "disagree": 0}, "on_each_pair's_order": {"agree": 1, "disagree": 0}, "mean_difference": 0.245, "mean_absolute_difference_as_percent_of_the_mean_size": 39.5, "mean_absolute_difference_in_changes_between_members_as_percent_of_their_mean_size": 8.9}, "rev-vdW-DF2 against r²SCAN+rVV10": {"on_each_member's_sign": {"agree": 2, "disagree": 0}, "on_each_pair's_order": {"agree": 1, "disagree": 0}, "mean_difference": 0.16, "mean_absolute_difference_as_percent_of_the_mean_size": 25.8, "mean_absolute_difference_in_changes_between_members_as_percent_of_their_mean_size": 14.5}, "ωB97M-V against r²SCAN+rVV10": {"on_each_member's_sign": {"agree": 2, "disagree": 0}, "on_each_pair's_order": {"agree": 1, "disagree": 0}, "mean_difference": 0.215, "mean_absolute_difference_as_percent_of_the_mean_size": 34.7, "mean_absolute_difference_in_changes_between_members_as_percent_of_their_mean_size": 5.6}, "RPBE against r²SCAN+rVV10": {"on_each_member's_sign": {"agree": 2, "disagree": 0}, "on_each_pair's_order": {"agree": 1, "disagree": 0}, "mean_difference": 0.965, "mean_absolute_difference_as_percent_of_the_mean_size": 155.6, "mean_absolute_difference_in_changes_between_members_as_percent_of_their_mean_size": 18.5}}}, {"quantity": "the adsorption energy, in eV", "methods_and_checks": [{"for": ["amorphous Si₃N₄ with 4.3 NH₂ and 4.3 NH per nm²; site 1; (*N)₃Si(NH₂); bond to *N (a back bond)"], "about": "Plane-wave PAW DFT on slabs in the DFT code, with no zero-point terms. A learned potential proposed the structures, r²SCAN+rVV10 converged them, and any other method is a single point on those. Where 17 saddles from the same search were set against experiments, mostly for small molecules on silicon and metals, r²SCAN+rVV10's energy from the gas was off by 0.38 eV on average (70% of their mean size), and too low in 16. Against seven measured activation energies of eliminations from silanes, halodisilanes and germanes in the gas, r²SCAN+rVV10 with zero-point terms was off by 0.18 eV on average (8%), and missed our mark on the changes between like reactions (0.28 eV off, or about 100% of their mean size). On those molecules ωB97M-V (7%) and CCSD(T) (5%) met our marks. The highest step of one atom's removal didn't predict the measured activation energies of eight whole etches of Si and SiO₂, and missed our mark. Three of those, all by halogens or their atoms, had a stage for which no path to a stable product was found, and the other five were off by 0.8 eV on average (about 80%). RPBE has no dispersion term, so can put a state that dispersion binds, as it does a large adsorbed molecule, far too high. The methods' agreement is therefore also counted without it."}, {"for": ["β-Si₃N₄(0001) with 6.0 NH₂ and 6.0 NH per nm²; site 1; (*N)₂(*NH)Si(NH₂); bond to *N (a back bond)", "β-Si₃N₄(0001) with 6.0 NH₂ and 6.0 NH per nm²; site 1; (*N)₂(*NH)Si(NH₂); bond to *NH (a back bond)"], "about": "Plane-wave PAW DFT on slabs in the DFT code, with no zero-point terms. A learned potential proposed the structures, r²SCAN+rVV10 converged them, and any other method is a single point on those. Where 17 saddles from the same search were set against experiments, mostly for small molecules on silicon and metals, r²SCAN+rVV10's energy from the gas was off by 0.38 eV on average (70% of their mean size), and too low in 16. Against seven measured activation energies of eliminations from silanes, halodisilanes and germanes in the gas, r²SCAN+rVV10 with zero-point terms was off by 0.18 eV on average (8%), and missed our mark on the changes between like reactions (0.28 eV off, or about 100% of their mean size). On those molecules ωB97M-V (7%) and CCSD(T) (5%) met our marks. The highest step of one atom's removal didn't predict the measured activation energies of eight whole etches of Si and SiO₂, and missed our mark. Three of those, all by halogens or their atoms, had a stage for which no path to a stable product was found, and the other five were off by 0.8 eV on average (about 80%). RPBE has no dispersion term, so can put a state that dispersion binds, as it does a large adsorbed molecule, far too high. The methods' agreement is therefore also counted without it. A value “on a cluster” is a hybrid's on the slab, corrected to the named method on a cluster that is cut from it, and so isn't independent of that hybrid's."}], "members": [{"member": "amorphous Si₃N₄ with 4.3 NH₂ and 4.3 NH per nm²; site 1; (*N)₃Si(NH₂); bond to *N (a back bond)", "note": "Its own record lists a doubt. In its adsorbed complex a proton is shared or has passed to a base.", "r²SCAN+rVV10": -1.9, "HSE06-D3(BJ)": -1.75, "rev-vdW-DF2": -1.8, "RPBE": -1.14, "ωB97M-V": -1.63}, {"member": "β-Si₃N₄(0001) with 6.0 NH₂ and 6.0 NH per nm²; site 1; (*N)₂(*NH)Si(NH₂); bond to *N (a back bond)", "note": "Its own record lists a doubt. Its path starts with one bond already parted, for which no saddle was located. In its adsorbed complex a proton is shared or has passed to a base.", "r²SCAN+rVV10": -1.64, "CCSD(T) on a cluster": -1.3, "HSE06-D3(BJ)": -1.44, "rev-vdW-DF2": -1.5, "ωB97M-V": -1.4}, {"member": "β-Si₃N₄(0001) with 6.0 NH₂ and 6.0 NH per nm²; site 1; (*N)₂(*NH)Si(NH₂); bond to *NH (a back bond)", "note": "Its own record lists a doubt. The bond may stay as a dative one, so this is an addition across it. In its adsorbed complex a proton is shared or has passed to a base.", "r²SCAN+rVV10": -1.68, "CCSD(T) on a cluster": -1.31, "HSE06-D3(BJ)": -1.53, "rev-vdW-DF2": -1.58, "RPBE": -0.99, "ωB97M-V": -1.42}]}, {"quantity": "the reaction energy, in eV", "methods_and_checks": [{"for": ["amorphous Si₃N₄ with 4.3 NH₂ and 4.3 NH per nm²; site 1; (*N)₃Si(NH₂); bond to *N (a back bond)"], "about": "Plane-wave PAW DFT on slabs in the DFT code, with no zero-point terms. A learned potential proposed the structures, r²SCAN+rVV10 converged them, and any other method is a single point on those. Where 17 saddles from the same search were set against experiments, mostly for small molecules on silicon and metals, r²SCAN+rVV10's energy from the gas was off by 0.38 eV on average (70% of their mean size), and too low in 16. Against seven measured activation energies of eliminations from silanes, halodisilanes and germanes in the gas, r²SCAN+rVV10 with zero-point terms was off by 0.18 eV on average (8%), and missed our mark on the changes between like reactions (0.28 eV off, or about 100% of their mean size). On those molecules ωB97M-V (7%) and CCSD(T) (5%) met our marks. The highest step of one atom's removal didn't predict the measured activation energies of eight whole etches of Si and SiO₂, and missed our mark. Three of those, all by halogens or their atoms, had a stage for which no path to a stable product was found, and the other five were off by 0.8 eV on average (about 80%). RPBE has no dispersion term, so can put a state that dispersion binds, as it does a large adsorbed molecule, far too high. The methods' agreement is therefore also counted without it."}, {"for": ["β-Si₃N₄(0001) with 6.0 NH₂ and 6.0 NH per nm²; site 1; (*N)₂(*NH)Si(NH₂); bond to *N (a back bond)", "β-Si₃N₄(0001) with 6.0 NH₂ and 6.0 NH per nm²; site 1; (*N)₂(*NH)Si(NH₂); bond to *NH (a back bond)"], "about": "Plane-wave PAW DFT on slabs in the DFT code, with no zero-point terms. A learned potential proposed the structures, r²SCAN+rVV10 converged them, and any other method is a single point on those. Where 17 saddles from the same search were set against experiments, mostly for small molecules on silicon and metals, r²SCAN+rVV10's energy from the gas was off by 0.38 eV on average (70% of their mean size), and too low in 16. Against seven measured activation energies of eliminations from silanes, halodisilanes and germanes in the gas, r²SCAN+rVV10 with zero-point terms was off by 0.18 eV on average (8%), and missed our mark on the changes between like reactions (0.28 eV off, or about 100% of their mean size). On those molecules ωB97M-V (7%) and CCSD(T) (5%) met our marks. The highest step of one atom's removal didn't predict the measured activation energies of eight whole etches of Si and SiO₂, and missed our mark. Three of those, all by halogens or their atoms, had a stage for which no path to a stable product was found, and the other five were off by 0.8 eV on average (about 80%). RPBE has no dispersion term, so can put a state that dispersion binds, as it does a large adsorbed molecule, far too high. The methods' agreement is therefore also counted without it. A value “on a cluster” is a hybrid's on the slab, corrected to the named method on a cluster that is cut from it, and so isn't independent of that hybrid's."}], "members": [{"member": "amorphous Si₃N₄ with 4.3 NH₂ and 4.3 NH per nm²; site 1; (*N)₃Si(NH₂); bond to *N (a back bond)", "note": "Its own record lists a doubt. In its adsorbed complex a proton is shared or has passed to a base. It's to the lowest product found. The path's own is -2.02 eV in r²SCAN+rVV10.", "r²SCAN+rVV10": -2.15, "HSE06-D3(BJ)": -1.99, "rev-vdW-DF2": -1.93, "RPBE": -1.65, "ωB97M-V": -2.08}, {"member": "β-Si₃N₄(0001) with 6.0 NH₂ and 6.0 NH per nm²; site 1; (*N)₂(*NH)Si(NH₂); bond to *N (a back bond)", "note": "Its own record lists a doubt. In its adsorbed complex a proton is shared or has passed to a base. It's to the lowest product found, which is at another bond or site than the path. The path's own is +0.55 eV in r²SCAN+rVV10.", "r²SCAN+rVV10": -0.41, "CCSD(T) on a cluster": -0.22, "HSE06-D3(BJ)": -0.21, "rev-vdW-DF2": -0.27, "RPBE": 0.05, "ωB97M-V": -0.28}, {"member": "β-Si₃N₄(0001) with 6.0 NH₂ and 6.0 NH per nm²; site 1; (*N)₂(*NH)Si(NH₂); bond to *NH (a back bond)", "note": "Its own record lists a doubt. The bond may stay as a dative one, so this is an addition across it. In its adsorbed complex a proton is shared or has passed to a base. It's to the lowest product found. The path's own product lies 0.59 eV lower in r²SCAN+rVV10, but is clearly another equation's.", "r²SCAN+rVV10": 0.2, "CCSD(T) on a cluster": 0.38, "HSE06-D3(BJ)": 0.38, "rev-vdW-DF2": 0.3, "RPBE": 0.87, "ωB97M-V": 0.33}], "agreement": {"margin": 0.03, "all methods but RPBE and CCSD(T) on a cluster": {"on_each_member's_sign": {"agree": 3, "disagree": 0}, "on_each_pair's_order": {"agree": 3, "disagree": 0}}, "all methods": {"on_each_member's_sign": {"agree": 2, "disagree": 1}, "on_each_pair's_order": {"agree": 3, "disagree": 0}}, "HSE06-D3(BJ) against r²SCAN+rVV10": {"on_each_member's_sign": {"agree": 3, "disagree": 0}, "on_each_pair's_order": {"agree": 3, "disagree": 0}, "mean_difference": 0.18, "mean_absolute_difference_as_percent_of_the_mean_size": 19.6, "mean_absolute_difference_in_changes_between_members_as_percent_of_their_mean_size": 1.7}, "rev-vdW-DF2 against r²SCAN+rVV10": {"on_each_member's_sign": {"agree": 3, "disagree": 0}, "on_each_pair's_order": {"agree": 3, "disagree": 0}, "mean_difference": 0.153, "mean_absolute_difference_as_percent_of_the_mean_size": 16.7, "mean_absolute_difference_in_changes_between_members_as_percent_of_their_mean_size": 5.1}, "ωB97M-V against r²SCAN+rVV10": {"on_each_member's_sign": {"agree": 3, "disagree": 0}, "on_each_pair's_order": {"agree": 3, "disagree": 0}, "mean_difference": 0.11, "mean_absolute_difference_as_percent_of_the_mean_size": 12.0, "mean_absolute_difference_in_changes_between_members_as_percent_of_their_mean_size": 2.6}, "RPBE against r²SCAN+rVV10": {"on_each_member's_sign": {"agree": 2, "disagree": 1}, "on_each_pair's_order": {"agree": 3, "disagree": 0}, "mean_difference": 0.543, "mean_absolute_difference_as_percent_of_the_mean_size": 59.1, "mean_absolute_difference_in_changes_between_members_as_percent_of_their_mean_size": 8.9}, "CCSD(T) on a cluster against r²SCAN+rVV10": {"on_each_member's_sign": {"agree": 2, "disagree": 0}, "on_each_pair's_order": {"agree": 1, "disagree": 0}, "mean_difference": 0.185, "mean_absolute_difference_as_percent_of_the_mean_size": 60.7, "mean_absolute_difference_in_changes_between_members_as_percent_of_their_mean_size": 1.6}}}]}